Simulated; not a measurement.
{"title": "On bare β-Ga₂O₃(010), one Ga atom takes 2 OiPr", "sort": "removal by an acid", "process": "A model of a step in thermal atomic layer etching. Materials and reagents are varied systematically, so this pair needn't be a known or workable etch.", "surface": "bare β-Ga₂O₃(010). The reacting atom is one of the top Ga atoms, chosen for its low coordination. It starts with 3 O as neighbours.", "notation": "Each energy is that of its equation's right side less the left, so it's negative where energy is released. What isn't in square brackets is a gas. OiPr is isopropoxide.", "series": [{"series": "On oxides, a metal atom takes 2 OiPr", "what_changes": "the surface", "here": "bare β-Ga₂O₃(010)"}, {"series": "On bare β-Ga₂O₃(010), one Ga atom takes 2 of an anionic ligand", "what_changes": "the ligand", "here": "OiPr"}, {"series": "On bare β-Ga₂O₃(010), one Ga atom takes one OiPr after another", "what_changes": "their number", "here": 2}], "method": {"slab": "The slab was cut from the bulk crystal, with 6 planes, of which the lowest 2 are held. Its back is bare and relaxed. For this record DFT relaxed all but the 40 held atoms of the slab's 120 (Ga₄₈O₇₂), in a periodic cell of 11.59 by 12.21 Å at 104° (1.37 nm²) that is 27.5 Å high.", "dft": "Plane-wave PAW DFT in our DFT code, with a cutoff of 570 eV (around which the plane waves fade out), the Γ point alone, Gaussian smearing of 0.02 eV and a dipole correction. Each gas is one molecule in a box, at the same cutoff. Structures were converged on r²SCAN+rVV10's own forces, to 0.03 eV/Å unless a doubt says otherwise, by our optimiser, in which a learned potential only chooses the next point. Each energy is then a single point with a search for lower electronic states, magnetic ones included. The values in HSE06-D3(BJ), rev-vdW-DF2, RPBE and ωB97M-V are such single points on r²SCAN+rVV10's structures, and not those methods' own minima or saddles. RPBE has no dispersion term, so can put a state that dispersion binds, as it does a large adsorbed molecule, far too high.", "search": "Each changed surface was searched with the potential PET-MAD-S 1.6, learned from r²SCAN without spin, with D3(BJ) added, in 432 to 528 relaxations from random starts, short hot dynamics, ligands placed anew, hops of anions and hops of protons. Only forms in which every ligand is whole and bonded to the reacting atom, and no other metal atom has moved by over 1.6 Å, were counted. Those counts include a deeper search, from new starts and with more moves of anions, for the surface with 1 OiPr on its Ga atom and 1 H on its O atoms and the surface with 2 OiPr on its Ga atom and 2 H on its O atoms. Molecules' shapes and spins were searched with the learned potential OrbMol-v2. DFT relaxed the lowest one or few of each, and its own lowest is given. A lower form may exist."}, "known_errors": ["This sort missed our check against whether acetylacetone etches oxide powders continuously, a little or not at all, which tests only an order. Over 9 cases, the energy of an atom's whole removal from one flat face in r²SCAN+rVV10 put 7 of 20 like pairs (35%) in the measured order, where the mark was 75% and chance gives 50%. So these energies alone don't tell which oxides an acid etches. No other acid was tested. Split afterwards, 4 of 6 pairs of one valence were right, but only 3 of the other 14. The likely reason is that these energies lack the entropy of the gas that is used up, and so favour a metal that takes more ligands.", "A search with twice the effort and another seed led DFT to a form of one of the changed surfaces over 0.1 eV lower in 11 of 46 repeated cases (by up to 1.33 eV). Those repeats were made without any deeper search. On halides, slabs with 1.5 to 2.1 times the atoms changed 12 cases' energies by 0.076 eV on average (2.1% of their mean size), and by at most 0.22. VASP, on the same structures and where it found the same total moments, changed 26 cases' energies by 0.035 eV on average (1.3% of their mean size), and by at most 0.18. A finer k-mesh changed 24 cases' energies by 0.007 eV on average (0.2% of their mean size), and by at most 0.08.", "With two or more ligands on the atom, one search alone can miss a far lower form. ", "Molecules and crystals passed our check of the changes between like cases, against measured or tabulated enthalpies, which include the vibrations that these energies lack. r²SCAN+rVV10's mean errors, with their shares of the enthalpies' mean size, were 0.17 eV (5%) for 19 sublimations of halides, 0.10 eV (9%) for 13 gaseous dimers and adducts, 0.31 eV (33%) for 9 gas reactions that each exchange two to four F for Cl (half of it from InF₃ alone) and 0.33 eV (35%) for 4 reactions that form gaseous acetylacetonates. In the first two groups its values mostly lie above the enthalpies. On r²SCAN+rVV10's structures the four shares were 4, 8, 50 and 52% in HSE06-D3(BJ); 11, 10, 39 and 46% in rev-vdW-DF2; 43, 42, 41 and 53% in RPBE; 4, 5, 35 and 24% in ωB97M-V.", "Energies are electronic ones, extrapolated to no smearing, with no zero-point, thermal or entropy terms and no spin–orbit coupling. They hold for this slab and coverage, and the slab's size wasn't varied for this case.", "These are differences between minima. No barrier was calculated, nor any decomposition of the ligands, and each gas is the one written molecule, though some would condense or form larger ones."], "values": [{"quantity": "energy to take up the last ligand from its acid", "definition": "[the surface with 1 OiPr on its Ga atom and 1 H on its O atoms] + iPrOH → [the surface with 2 OiPr on its Ga atom and 2 H on its O atoms]", "eV": {"r²SCAN+rVV10": -2.55, "HSE06-D3(BJ)": -2.4, "rev-vdW-DF2": -2.07, "RPBE": -0.45, "ωB97M-V": -2.65}, "agreement": "The 4 methods with dispersion agree on the sign, and span 0.58 eV, or 23% of r²SCAN+rVV10's value. RPBE, without dispersion, has the same sign as r²SCAN+rVV10."}], "notes": ["In the search for the surface with 1 OiPr on its Ga atom and 1 H on its O atoms, the learned potential met a form 0.12 eV below its own lowest, in which a ligand broke up or bonded to another atom than a metal's, and which DFT didn't calculate. That form was passed over, so the state may be metastable.", "With 1 OiPr, 1 of the surface's own O has changed site. That state's energy includes this, on which the methods can differ much.", "In the search for the surface with 2 OiPr on its Ga atom and 2 H on its O atoms, the learned potential met a form 0.18 eV below its own lowest, in which a ligand was no longer bonded to the reacting atom, and which DFT didn't calculate. That form was passed over, so the state may be metastable.", "With 2 OiPr, 1 of the surface's own O has changed site. That state's energy includes this, on which the methods can differ much."], "states": {"about": "All of these are r²SCAN+rVV10's, unless a key names another method. An atom's number is its place in the cell, and a bonded neighbour is any atom within about 1.3 times the sum of the covalent radii. A slab's gap and edges are those of the whole thin slab at its k-points, surface states and underside included, so they aren't the material's own. The dipole is the whole cell's, and is positive where its positive end is on top. Numbers differ from state to state. Positions are those of the reacting atom, its ligands and their bonded neighbours, or of the atoms around a vacancy, with the vacuum along +z.", "each": [{"state": "the starting surface", "formula": "Ga₄₈O₇₂", "bonded_neighbours_Å": {"Ga104": "O111 1.73, O116 1.79, O98 1.83"}, "bonds_that_tie_it_to_the_surface_Å": {"Ga104": [1.73, 1.79, 1.83]}, "bader_charges_e": {"Ga104": 1.85}, "gap_eV": {"r²SCAN+rVV10": 1.92, "HSE06-D3(BJ)": 3.11}, "band_edges_from_the_vacuum_eV": {"r²SCAN+rVV10": {"highest_filled": -6.41, "lowest_empty": -4.48}, "HSE06-D3(BJ)": {"highest_filled": -7.19, "lowest_empty": -4.08}}, "dipole_e_Å": 0.0}, {"state": "the surface with 1 OiPr on its Ga atom and 1 H on its O atoms", "formula": "Ga₄₈C₃H₈O₇₃", "other_starts_relaxed_by_dft_lie_higher_by_eV": [0.07, 0.13, 0.13, 0.22, 0.31], "bonded_neighbours_Å": {"Ga104": "O111 1.78, O116 1.88, O98 1.89, O121 1.89", "H132": "O117 1.04"}, "bonds_that_tie_it_to_the_surface_Å": {"Ga104": [1.78, 1.88, 1.89]}, "ligands'_bonds_to_metal_atoms_Å": ["OiPr: O121–Ga102 1.95, O121–Ga104 1.89"], "rise_from_its_starting_place_Å": 0.37, "bader_charges_e": {"Ga104": 1.93, "O121": -1.19, "sum over the ligands": -0.58}, "gap_eV": {"r²SCAN+rVV10": 1.95, "HSE06-D3(BJ)": 3.14}, "dipole_e_Å": 0.25}, {"state": "the surface with 2 OiPr on its Ga atom and 2 H on its O atoms", "formula": "Ga₄₈C₆H₁₆O₇₄", "other_starts_relaxed_by_dft_lie_higher_by_eV": [0.13, 0.36, 0.93, 0.96, 1.15, 1.25], "bonded_neighbours_Å": {"Ga104": "O116 1.82, O98 1.83, O122 1.88, O133 1.91", "H121": "O111 0.97", "H144": "O120 1.04"}, "bonds_that_tie_it_to_the_surface_Å": {"Ga104": [1.82, 1.83]}, "ligands'_bonds_to_metal_atoms_Å": ["OiPr: O122–Ga85 2.16, O122–Ga104 1.88", "OiPr: O133–Ga102 1.93, O133–Ga104 1.91"], "rise_from_its_starting_place_Å": 0.31, "bader_charges_e": {"Ga104": 1.96, "O122": -1.21, "O133": -1.22, "sum over the ligands": -1.26}, "gap_eV": {"r²SCAN+rVV10": 1.92, "HSE06-D3(BJ)": 3.1}, "band_edges_from_the_vacuum_eV": {"r²SCAN+rVV10": {"highest_filled": -5.14, "lowest_empty": -3.22}, "HSE06-D3(BJ)": {"highest_filled": -5.93, "lowest_empty": -2.83}}, "dipole_e_Å": 0.95}, {"state": "iPrOH", "formula": "C₃H₈O", "bonded_neighbours_Å": {"H1": "O2 0.96"}, "bader_charges_e": {"H1": 0.55, "O2": -1.11}}]}, "run_times": ["r²SCAN+rVV10 relaxation in our DFT code, with the learned potential PET-MAD choosing the steps, 14 runs (120 to 144 atoms): 58 to 137 s each on 16 vCPUs (AMD EPYC, Intel Xeon, Intel Xeon 6975P-C).", "r²SCAN+rVV10 single point in our DFT code, with a search for lower electronic states, 14 runs (120 to 144 atoms): 66 to 428 s each on 16 vCPUs (AMD EPYC, AMD EPYC 9755, Intel Xeon, Intel Xeon 6975P-C).", "search for low forms with the learned potential PET-MAD and D3(BJ), 6 runs (122 to 144 atoms): 1,312 to 3,491 s each on 16 vCPUs (AMD EPYC, Intel Xeon).", "search for low forms with the learned potential PET-MAD and D3(BJ) (120 atoms): 2,287 s on 32 vCPUs (AMD EPYC).", "rev-vdW-DF2 single point in our DFT code, with a search for lower electronic states, 3 runs (120 to 144 atoms): 42 to 142 s each on 16 vCPUs (AMD EPYC, Intel Xeon).", "RPBE single point in our DFT code, with a search for lower electronic states, 3 runs (120 to 144 atoms): 30 to 307 s each on 16 vCPUs (AMD EPYC, Intel Xeon).", "HSE06-D3(BJ) single point in our DFT code, with a search for lower electronic states (120 atoms): 12 s on one H200.", "ωB97M-V single point in our DFT code, with a search for lower electronic states (120 atoms): 27 s on one H200.", "HSE06-D3(BJ) single point in our DFT code, with a search for lower electronic states (132 atoms): 22 s on one H100.", "ωB97M-V single point in our DFT code, with a search for lower electronic states (132 atoms): 36 s on one H100.", "HSE06-D3(BJ) single point in our DFT code, with a search for lower electronic states (144 atoms): 345 s on 16 vCPUs (Intel Xeon).", "ωB97M-V single point in our DFT code, with a search for lower electronic states (144 atoms): 1,867 s on 16 vCPUs (Intel Xeon).", "search for a molecule's low forms with the learned potential OrbMol-v2 (12 atoms): 19 s on 8 vCPUs (AMD EPYC).", "r²SCAN+rVV10 relaxation of a molecule in our DFT code, with the learned potential OrbMol-v2 choosing the steps (12 atoms): 18 s on 16 vCPUs (AMD EPYC).", "r²SCAN+rVV10 single point of a molecule in our DFT code, with a search for lower electronic states (12 atoms): 40 s on 8 vCPUs (AMD EPYC).", "rev-vdW-DF2 single point of a molecule in our DFT code, with a search for lower electronic states (12 atoms): 24 s on 8 vCPUs (AMD EPYC).", "RPBE single point of a molecule in our DFT code, with a search for lower electronic states (12 atoms): 14 s on 8 vCPUs (AMD EPYC).", "HSE06-D3(BJ) single point of a molecule in our DFT code, with a search for lower electronic states (12 atoms): 32 s on 8 vCPUs (AMD EPYC).", "a run of our DFT code that needed more memory (12 atoms): 41 s on 8 vCPUs (AMD EPYC).", "ωB97M-V single point of a molecule in our DFT code, with a search for lower electronic states (12 atoms): 16 s on one H200."]}